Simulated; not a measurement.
{"formula": "BaPd2As2", "space_group": "P2_1/m", "property": "Bader charges", "method": {"name": "r²SCAN, with Bader's analysis of the density", "program": "our DFT code", "known_error": "In our tests on over 100 crystals, our DFT code's and VASP's mean charges of an element differed by 0.01 e in the median, and by about 0.3 e at most, in perchlorates, where our DFT code's match a calculation with all the electrons."}, "notes": ["Sites are numbered by element in the order of the structure's list, and are given only where an element's atoms differ by 0.05 e or more.", "A Bader charge is not an oxidation state: in a salt it's usually smaller, and in an alloy it also counts how the atoms share the space.", "Our own script averages the atoms' charges, and gives any maximum of the density on a bond between two like atoms of a non-metal or metalloid to those atoms.", "Electrons between the atoms, as in an electride, count as an atom's unless the density has a maximum there."], "caution": "The crystal's structure or ground state is in some doubt; see the notes after the results.", "values": {"mean_charges_e": {"Ba": 1.3, "Pd": -0.31, "As": -0.34}, "charges_of_unlike_sites_e": {"Pd1": -0.36, "Pd2": -0.27, "As1": -0.42, "As2": -0.26}, "mean_basin_volumes_Å3": {"Ba": 24.3, "Pd": 19.7, "As": 21.1}}, "structure": {"cell": {"a": 4.58, "b": 4.555, "c": 10.155, "beta": 90.2}, "sites": [["Ba", "2e", 0.2486, 0.25, 0.2485], ["Pd", "2e", 0.2522, 0.25, 0.886], ["Pd", "2e", 0.721, 0.25, 0.4988], ["As", "2e", 0.2382, 0.25, 0.6236], ["As", "2e", 0.7525, 0.25, 0.9992]], "relaxed_in": "r²SCAN", "starting_structure": "a calculated one from the Alexandria database"}, "ground_state": {"method": "r²SCAN", "program": "our DFT code", "energy_above_hull_meV_per_atom": 16, "magnetic_order": "none"}, "notes_on_the_results": {"notes": ["The remaining notes are on the crystal's structure and ground state.", "The crystal lies 16 meV per atom above another structure of this formula, one from the Materials Project in space group I4/mmm."]}, "run_times": {"this_property": ["Our DFT code, r²SCAN single point with Bader charges (10 atoms, 432 k-points): 21 s on 16 vCPUs (Intel Xeon)."]}}